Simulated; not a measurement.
{"formula": "SrVMoO6", "space_group": "P1", "property": "lattice thermal conductivity", "of": {"temperature_K": 600}, "method": {"name": "the phonons' Boltzmann equation with three-phonon, four-phonon and isotope scattering but none by spins, and wave-like tunnelling between branches, on forces from r²SCAN+U", "program": "The DFT code, phono3py 4.13 and FourPhonon 1.3, with our own scripts for the force constants", "known_error": "In our test of r²SCAN near 300 K on 7 crystals with such strongly damped phonons, it was typically a factor of 1.4 from the measured value, and mostly too low. None of those was a metal or a magnet, or held hydrogen."}, "notes": ["The crystal is taken as perfectly ordered, and any mixing of its elements on one kind of site, as in a solid solution, would usually lower the conductivity, and greatly if their masses differ widely.", "The conductivity is a mean over directions, for the perfect lattice as it is at 0 K, whether or not that survives to this temperature.", "The force constants were fitted to the forces in 294 randomly displaced supercells, with Born charges found by perturbation theory with PBEsol+U, on the crystal as relaxed in that, with a U of 4.38 eV on Mo and 2.4 eV on V.", "The forces are those of the ferromagnetic state that was calculated, at 0 K. Heat that the spins carry is left out, and so is their scattering of phonons. That scattering would lower the lattice's part, above all where the spins are disordered. In our test at 300 K, MnF₂, MnO and MnTe, and NiO and Fe₂O₃ with a U, came out at 0.7 to 1.4 times their measured conductivities, but Cr₂O₃ at 3.4 times.", "The strongest bonds set the cubic forces' share, which says little of a loosely held atom.", "The carriers' medians are weighted by the heat that each mode carries, and that of the free path needn't be the product of the other two. These medians follow whichever modes still carry the heat, so more scattering can raise them.", "The carriers' speed along a direction is only its part that way, and the figures that name no direction are of the mean.", "Branches are counted from the lowest at each wavevector.", "The phonons' mesh has 1,089 wavevectors, and a listed mode's share of the heat is that of all its equivalent wavevectors together. The modes nearest Γ also stand for the longer waves that the mesh misses, so their shares, and those of the lowest frequencies, depend on the mesh.", "Tunnelling between branches is in the conductivity, and is left out of the shares of the heat and of the medians.", "The heat capacity and the diffusivity too are the vibrations' alone.", "Wavevectors q are in the reciprocal axes of the conventional cell.", "The remaining notes are on the crystal's structure and ground state.", "r²SCAN+U can choose the wrong magnetic order, or give one to a crystal that really has none.", "A U can give moments to a compound with one d electron that really has none, as it does the metal SrVO₃, and VO₂, whose ions really pair."], "caution": "Some of these results are doubtful; see the notes after them.", "structure": {"cell": {"a": 5.067, "b": 5.121, "c": 5.338, "alpha": 90.75, "beta": 91.43, "gamma": 118.07}, "sites": [["Sr", "1a", 0, 0, 0], ["V", "1a", 0.3291, 0.6701, 0.4457], ["Mo", "1a", 0.6563, 0.317, 0.5235], ["O", "1a", 0.0035, 0.3673, 0.678], ["O", "1a", 0.0034, 0.6081, 0.284], ["O", "1a", 0.3802, 0.0017, 0.6888], ["O", "1a", 0.4078, 0.3837, 0.2757], ["O", "1a", 0.6221, 0.6167, 0.6872], ["O", "1a", 0.6173, -0.0036, 0.2845]], "relaxed_in": "r²SCAN+U (U = 1 eV on V and 2.7 eV on Mo)", "starting_structure": "a calculated one from the Alexandria database"}, "values": {"conductivity_W_per_m_K": 1.9, "conductivity_by_axis_W_per_m_K": {"a": 2.3, "b": 2.2, "c": 1.1}, "isotopically_pure_conductivity_W_per_m_K": 1.9, "conductivity_in_100_nm_grains_W_per_m_K": 1.7, "conductivity_by_axis_within_one_100_nm_grain_W_per_m_K": {"a": 2.1, "b": 2.0, "c": 1.0}, "frequency_below_which_heat_is_carried_in_100_nm_grains_cm-1": {"50%": 63, "90%": 256}, "percent_of_heat_by_the_lowest_three_branches_in_100_nm_grains": 76, "lattice_thermal_diffusivity_mm2_per_s": 0.67, "isochoric_heat_capacity_MJ_per_m3_K": 2.81, "heat_carriers": {"median_free_path_nm": 8.8, "median_speed_km_per_s": 3.1, "median_lifetime_ps": 2.5, "percent_of_heat_capacity_that_carries_half_the_heat": 0.72}, "heat_carriers_along_the_best_direction": {"median_speed_km_per_s": 2.3, "median_lifetime_ps": 2.5, "percent_of_heat_capacity_that_carries_half_the_heat": 0.46}, "heat_carriers_along_the_worst_direction": {"median_speed_km_per_s": 1.9, "median_lifetime_ps": 3.1, "percent_of_heat_capacity_that_carries_half_the_heat": 0.38}, "frequency_below_which_heat_is_carried_cm-1": {"50%": 57, "90%": 219}, "percent_of_heat_by_frequency_cm-1": {"0 to 50": 38, "50 to 100": 42, "100 to 150": 7, "150 to 200": 3, "200 to 250": 2, "250 to 300": 2, "300 to 350": 1, "350 to 400": 0, "over 400": 5}, "percent_of_heat_by_branch": {"1": 24, "2": 28, "3": 28, "4": 3, "5": 2, "6": 3, "7 to 27": 12}, "modes_that_carry_the_most_heat": [{"branch": 3, "at": "q = (1/11, −1/11, 0)", "equivalent_wavevectors": 2, "frequency_cm-1": 48, "speed_km_per_s": 6.6, "lifetime_ps": 9.6, "percent_of_heat": 3.6}, {"branch": 3, "at": "q = (0, 1/11, 0)", "equivalent_wavevectors": 2, "frequency_cm-1": 44, "speed_km_per_s": 6.4, "lifetime_ps": 8.1, "percent_of_heat": 2.8}, {"branch": 3, "at": "q = (1/11, 0, 0)", "equivalent_wavevectors": 2, "frequency_cm-1": 46, "speed_km_per_s": 6.6, "lifetime_ps": 7.2, "percent_of_heat": 2.7}, {"branch": 3, "at": "q = (0, 0, 1/9)", "equivalent_wavevectors": 2, "frequency_cm-1": 33, "speed_km_per_s": 4.5, "lifetime_ps": 12, "percent_of_heat": 2.3}, {"branch": 1, "at": "q = (0, 1/11, −1/9)", "equivalent_wavevectors": 2, "frequency_cm-1": 28, "speed_km_per_s": 3.4, "lifetime_ps": 14, "percent_of_heat": 1.2}, {"branch": 2, "at": "q = (1/11, 0, 0)", "equivalent_wavevectors": 2, "frequency_cm-1": 27, "speed_km_per_s": 4.0, "lifetime_ps": 8.6, "percent_of_heat": 1.1}, {"branch": 2, "at": "q = (0, 1/11, 0)", "equivalent_wavevectors": 2, "frequency_cm-1": 27, "speed_km_per_s": 3.9, "lifetime_ps": 8.7, "percent_of_heat": 1.1}, {"branch": 2, "at": "q = (1/11, −1/11, 0)", "equivalent_wavevectors": 2, "frequency_cm-1": 30, "speed_km_per_s": 3.7, "lifetime_ps": 9.3, "percent_of_heat": 1.1}], "heat_capacity_weighted_anharmonic_linewidth_percent_of_frequency": 7.9, "cubic_forces_at_classical_thermal_displacements_percent_of_harmonic": 23, "four_phonon_percent_of_heat_carrying_phonons_scattering": 13, "tunnelling_percent_of_conductivity": 32}, "ground_state": {"method": "r²SCAN+U", "program": "dft", "energy_above_hull_meV_per_atom": 94, "magnetic_order": "ferromagnetic", "kind_of_order_is_decided_in_this_method": false}, "notes_on_the_results": {"notes": ["Those differ slightly, which adds to the error of any difference between the runs, and can by itself fail a check.", "The conductivity would be 10% higher without four-phonon scattering, and unchanged in the relaxation-time approximation.", "Our own correction for the longest sound waves, which phono3py's mesh samples poorly, gives 9% of the conductivity.", "The grains' walls are taken to scatter every phonon. The conductivity in grains includes 0.60 W/(m K) of tunnelling, which was calculated again with the walls' scattering added to the modes' widths. The values by axis within one grain include tunnelling.", "Tunnelling isn't calculated again for the mean values without four-phonon scattering and with one isotope of each element, but is held at 0.60 W/(m K).", "By the fitted force constants, the lowest optical mode at Γ is 115 cm⁻¹, moving the atoms mostly along b, with 67% of its kinetic energy on Sr, 16% on O and 13% on Mo; and the lowest mode of the waves that double the cell, at q = (1/2, 0, 1/2), is 36 cm⁻¹, with 43% of its kinetic energy on Sr, 26% on O and 22% on Mo. Under 40 cm⁻¹ the fit can be off by tens of cm⁻¹, and can hide a weak instability. A mode can be low because its atoms are heavy, so these shares needn't show which atom is held most loosely.", "At 600 K its phonons are strongly damped. Heat then also shifts their frequencies, which is left out, and can change the value by a third or more.", "A separate calculation of its harmonic spectrum, by frozen waves, found no imaginary mode at its own wavevectors.", "The remaining notes are on the crystal's structure and ground state.", "The magnetic order is undecided, since the lowest states are too close to rank with confidence."]}, "run_times": {"this_property": ["Drawing of randomly displaced supercells: 3 s on 4 vCPUs (Intel Xeon).", "r²SCAN+U single point, 278 runs (spin-polarised): from 10 s (36 atoms, 12 k-points) to 1.7 min (45 atoms, 18 k-points) on 16 vCPUs, summing to 2.2 h.", "r²SCAN+U single point, 20 runs (27 atoms, 12 k-points, spin-polarised): 20 to 35 s each on 4 vCPUs (Intel Xeon), summing to 9.5 min.", "r²SCAN+U single point, 2 runs (spin-polarised): 59 s (27 atoms, 24 k-points) and 2.5 min (45 atoms, 16 k-points) on 16 vCPUs (Intel Xeon).", "PBEsol+U single point, 4 runs (9 atoms, spin-polarised): from 10 s (48 k-points, light settings) to 17 s (90 k-points) on 4 vCPUs (AMD EPYC), summing to 53 s.", "PBEsol+U search for the lowest filling of the orbitals, 2 runs (9 atoms, 3×3×3 k-mesh, spin-polarised, light settings): 8 to 15 s each on 4 vCPUs (AMD EPYC).", "PBEsol+U relaxation, 3 runs (9 atoms, spin-polarised): from 9 s (90 k-points, 8 steps) to 20 s (336 k-points, 2 steps) on 16 vCPUs (AMD EPYC), summing to 48 s.", "PBEsol+U single point with band energies, 3 runs (9 atoms, 336 k-points, spin-polarised): from 16 s (bands at 52 k-points) to 26 s (bands at 262 k-points) on 16 vCPUs (AMD EPYC), summing to 59 s.", "PBEsol+U DFPT permittivity and Born charges with their ground state (9 atoms, 180 k-points, further k-points of its own for the field's response, spin-polarised): 67 s on 16 vCPUs (Intel Xeon).", "phono3py and FourPhonon, phonon Boltzmann transport with three-phonon scattering and randomly sampled four-phonon processes, after a fit of force constants to given forces (9 atoms, 1,089 three-phonon q-points): 18 min on 16 vCPUs (AMD EPYC).", "Together these used 43 vCPU-hours."]}}